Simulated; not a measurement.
{"formula": "V2MoSe4S2", "space_group": "P3m1", "property": "relaxed structure and formation energy", "method": {"name": "r²SCAN+rVV10", "program": "dft", "known_error": "On layered crystals in our tests, it missed measured formation enthalpies by 0.08 eV per atom and volumes by 1.9% on average. Its competing phases and elements may have used any of our builds. Put on one zero, their energies agreed within 0.13 meV per atom in nine of ten, but about one magnetic run in fifty ended in another state."}, "notes": ["A learned potential took the relaxation's first steps, and DFT finished it. No distortion of lower symmetry was looked for, except any that an order of spins or orbitals brings, so the crystal may be unstable against one.", "The hull is built from a list of measured and predicted phases of these elements, in the same method. Most of those were relaxed by a learned potential and then loosely by DFT, which in a few left the potential's cell as it was.", "In our tests the cohesive energies of 22 transition metals missed by 0.4 eV per atom on average, and a compound carries its elements' errors in proportion.", "A label such as V1 counts that element's sites, in the structure's order.", "The formation energy is relative to bcc V, bcc Mo, trigonal Se and orthorhombic S₈.", "Our list of phases has no other structure of this formula, so none was compared.", "r²SCAN+rVV10 can choose the wrong magnetic order, or give one to a crystal that really has none."], "caution": "Some of these results are doubtful; see the notes after them.", "structure": {"cell": {"a": 3.269, "c": 19.658}, "sites": [["V", "1a", 0, 0, 0], ["V", "1b", "1/3", "2/3", 0.33], ["Mo", "1a", 0, 0, 0.6508], ["Se", "1a", 0, 0, 0.2486], ["Se", "1a", 0, 0, 0.4112], ["Se", "1b", "1/3", "2/3", 0.0814], ["Se", "1b", "1/3", "2/3", 0.9187], ["S", "1b", "1/3", "2/3", 0.5731], ["S", "1b", "1/3", "2/3", 0.7284]], "relaxed_in": "r²SCAN+rVV10", "before_relaxation": {"source": "a calculated one from the Alexandria database", "space_group": "P3m1", "cell": {"a": 3.281, "c": 21.203}, "sites": [["V", "1a", 0, 0, 0], ["V", "1b", "1/3", "2/3", 0.3291], ["Mo", "1a", 0, 0, 0.6527], ["Se", "1a", 0, 0, 0.2529], ["Se", "1a", 0, 0, 0.4054], ["Se", "1b", "1/3", "2/3", 0.0763], ["Se", "1b", "1/3", "2/3", 0.9237], ["S", "1b", "1/3", "2/3", 0.5803], ["S", "1b", "1/3", "2/3", 0.7251]]}}, "values": {"formation_energy_eV_per_atom": -0.874, "energy_above_hull_meV_per_atom": 35, "cohesive_energy_eV_per_atom": 4.52, "band_gap_eV": 0.27, "gap_is_direct": false, "least_direct_gap_eV": 0.78, "density_g_per_cm3": 5.27, "volume_Å3_per_atom": 20.22, "magnetic_order": "ferrimagnetic", "kind_of_order_is_decided_in_this_method": false, "net_moment_μB_per_formula_unit": 0.0, "dimensions_of_bonding": 2, "is_polar": true, "nearest_neighbours_Å": {"Mo–S": 2.43, "V–Se": 2.47}, "neighbours": {"V1 and V2": "6 Se at 2.47 Å and 6 V at 3.27 Å [VSe₆ trigonal prism]", "Mo": "6 S at 2.43 Å and 6 Mo at 3.27 Å [MoS₆ trigonal prism]", "Se1, Se2, Se3 and Se4": "3 V at 2.47 Å", "S1 and S2": "3 Mo at 2.43 Å"}, "lowest_mixture_of_other_formulas": [{"formula": "V3S4", "space_group": "C2/m", "share_of_atoms": 0.389, "formation_energy_eV_per_atom": -1.323, "structure_is_from": "the Materials Project"}, {"formula": "MoSe2", "space_group": "R3m", "share_of_atoms": 0.333, "formation_energy_eV_per_atom": -0.754, "structure_is_from": "the Materials Project"}, {"formula": "V2Se9", "space_group": "C2/c", "share_of_atoms": 0.253, "formation_energy_eV_per_atom": -0.471, "structure_is_from": "the Materials Project"}, {"formula": "V5Se8", "space_group": "C2/m", "share_of_atoms": 0.025, "formation_energy_eV_per_atom": -0.987, "structure_is_from": "the Materials Project"}], "energy_above_that_mixture_meV_per_atom": 35}, "notes_on_the_results": {"notes": ["Through its 6 Se, each V shares edges with 6 V. Through its 6 S, Mo shares edges with 6 Mo.", "The strongest bonds, judged by their lengths, form layers, and the shortest contact between those is Se–S at 3.70 Å.", "The magnetic order is undecided, since the lowest states are too close to rank with confidence. Its opposed V moments are equal, as in an antiferromagnet, and it counts as ferrimagnetic only because no symmetry relates their sites.", "The gap depends on the order: in r²SCAN+rVV10 and on the same k-points, another state, with a net moment of 2.0 μB per formula unit, has a gap that is 0.07 eV narrower.", "The band gap runs from the top of the valence bands at Γ in the spin of the negative moments to the bottom of the conduction bands at a point near k = (0.43, 0, 0) in the other. The least direct gap within one spin lies at H. Here k is in the reciprocal axes of the conventional cell.", "Calculated moments can open a gap as narrow as this crystal's in one that is really a metal, as r²SCAN's do in TaSe₂, though a real gap may also be wider."]}, "run_times": {"relaxation_and_ground_state": ["The learned potential PET-OMat, first guess at the structure, which DFT may not use (9 atoms): 10 s on 4 vCPUs (AMD EPYC).", "r²SCAN+rVV10 single point, 6 runs (9 atoms): from 11 s (144 k-points, light settings) to 20 s (200 k-points, spin-polarised, light settings) on 4 vCPUs (AMD EPYC), summing to 98 s.", "r²SCAN+rVV10 single point, 18 runs (spin-polarised): from 9 s (9 atoms, 288 k-points, light settings) to 78 s (36 atoms, 72 k-points, light settings) on 16 vCPUs (AMD EPYC), summing to 9.1 min.", "r²SCAN+rVV10 relaxation, 7 runs (spin-polarised): from 9 s (9 atoms, 144 k-points, 2 steps) to 49 s (18 atoms, 144 k-points, 2 steps) on 16 vCPUs, summing to 2.2 min.", "r²SCAN+rVV10 single point with band energies, 3 runs (9 atoms, 288 k-points, spin-polarised): from 11 s (bands at 11 k-points) to 23 s (bands at 105 k-points) on 16 vCPUs (AMD EPYC), summing to 50 s.", "Together these used 3.3 vCPU-hours."]}}